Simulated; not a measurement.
{"formula": "GaCrNbO6", "space_group": "P4_2nm", "property": "magnetic ground state among collinear orders", "method": {"name": "r²SCAN", "program": "dft", "known_error": "On insulators without a U in our tests, it told rightly whether a magnet has a net moment or is an antiferromagnet in 124 of 135, missed measured ordered moments by 0.4 μB on average, and gave an order to 9 of 22 that really have none. Its competing phases and elements may have used any of our builds. Put on one zero, their energies agreed within 0.13 meV per atom in nine of ten, but about one magnetic run in fifty ended in another state."}, "notes": ["The moments are spins alone, and a site's is that within a sphere whose radius is about 0.4 of its atom's shortest bond.", "A label such as O3 counts that element's sites, in the structure's order."], "caution": "Some of these results are doubtful; see the notes after them.", "values": {"magnetic_order": "ferromagnetic", "kind_of_order_is_decided_in_this_method": true, "net_moment_μB_per_formula_unit": 2.0, "magnetisation_T": 0.25, "site_moments_μB": {"Cr": 1.72, "O3": -0.05}, "list_of_orders": [{"order": "parallel spins", "energy_meV_per_magnetic_atom": 0}, {"order": "spins opposed in none of the Cr–Cr pairs at 4.56 Å, half at 5.52 Å and none at 6.45 Å", "energy_meV_per_magnetic_atom": 1.4}, {"order": "spins opposed in all of the Cr–Cr pairs at 4.56 Å, half at 5.52 Å and none at 6.45 Å", "energy_meV_per_magnetic_atom": 2.0}, {"order": "spins opposed in none of the Cr–Cr pairs at 4.56 Å, all at 5.52 Å and none at 6.45 Å", "energy_meV_per_magnetic_atom": 2.8}]}, "structure": {"cell": {"a": 4.561, "c": 8.966}, "sites": [["Ga", "2a", 0, 0, 0], ["Cr", "2a", 0, 0, 0.3318], ["Nb", "2a", 0, 0, 0.6621], ["O", "4c", 0.1934, 0.1934, 0.1716], ["O", "4c", 0.1969, 0.1969, 0.4975], ["O", "4c", 0.2067, 0.2067, 0.8327]], "relaxed_in": "r²SCAN", "starting_structure": "a calculated one from the Alexandria database"}, "ground_state": {"method": "r²SCAN", "program": "dft", "energy_above_hull_meV_per_atom": 70}, "notes_on_the_results": {"notes": ["By their coarse meshes of k-points, the list's energies can be several meV off.", "This is the lowest state found from 14 collinear starts. The list's distances and energies, per Cr, are from rougher runs with fewer k-points, on the structure relaxed from parallel spins. With the full k-points, and relaxed only where that promised a gain, the best other state of short period (spins opposed in none of the pairs at 4.56 Å, all at 5.52 Å and none at 6.45 Å) lies 2.8 meV per Cr higher. An order that turns over less often, as with two layers up and two down, or unevenly, as with one spin in four, lies closer to parallel spins, at +1.4 meV per Cr with the full k-points, but isn't counted as the best other state. At least one more order whose period is longer than the shortest in its direction lies closer too, and isn't counted either. The list leaves out further states, from +3.2 up.", "Without a U, the gap in r²SCAN of a compound with moments on an open d shell can be several times too narrow."]}}